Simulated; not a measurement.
{"formula": "SrIn2F6", "space_group": "C2/c", "property": "Bader charges", "method": {"name": "r²SCAN, with Bader's analysis of the density", "program": "our DFT code", "known_error": "In our tests on over 100 crystals, our DFT code's and VASP's mean charges of an element differed by 0.01 e in the median, and by about 0.3 e at most, in perchlorates, where our DFT code's match a calculation with all the electrons."}, "notes": ["A Bader charge is not an oxidation state: in a salt it's usually smaller, and in an alloy it also counts how the atoms share the space.", "Our own script averages the atoms' charges, and gives any maximum of the density on a bond between two like atoms of a non-metal or metalloid to those atoms.", "The remaining notes are on the crystal's structure and ground state.", "The gap of a halide in r²SCAN is typically 25 to 35% too narrow, by our tests."], "structure": {"cell": {"a": 9.322, "b": 11.193, "c": 7.443, "beta": 109.47}, "sites": [["Sr", "4e", 0, 0.0627, 0.25], ["In", "8f", 0.1557, 0.4047, 0.3072], ["F", "8f", 0.1081, 0.0881, 0.595], ["F", "8f", 0.1841, 0.2214, 0.2917], ["F", "8f", 0.2118, 0.4879, 0.0733]], "relaxed_in": "r²SCAN", "starting_structure": "a calculated one from the Alexandria database"}, "values": {"mean_charges_e": {"Sr": 1.73, "In": 1.53, "F": -0.8}, "mean_basin_volumes_Å3": {"Sr": 16.4, "In": 19.7, "F": 16.5}}, "ground_state": {"method": "r²SCAN", "program": "our DFT code", "energy_above_hull_meV_per_atom": 91, "magnetic_order": "none"}, "notes_on_the_results": {"notes": ["The basins leave out 15% of the cell, where the density is under 0.001 electrons per bohr³."]}, "run_times": {"this_property": ["Our DFT code, r²SCAN single point with Bader charges (18 atoms, 5×5×5 k-mesh): 13 s on 16 vCPUs (AMD EPYC)."]}}